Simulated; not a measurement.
{"fragment": "cyclo[C(CHCH)CHCHCHCH]", "formula": "C7H6", "face": "Ni₂Al₃(10-11)", "about": "Part of a network of reactions for the thermal atomic layer deposition of Ni2Al3 on itself. The slab was cut from the crystal at rev-vdW-DF2's lattice (a = 4.023, c = 4.895 Å), and is 8.5 Å thick, with its lowest 56% of atoms held and Al outermost. In rev-vdW-DF2 it had the lowest surface energy of 27 endings of 9 low-index faces that aren't polar, each in its smallest cell, at chemical potentials midway between those of the film's equilibria with its two neighbouring solids. In rev-vdW-DF2's tests of this slab with Cl, CO and an adatom, a finer k-mesh than the energies' moved an energy of adsorption by up to 0.01 eV (0.9%), a wider cell (where the site was the same) by 0.01 eV (0.9%), and more held layers by 0.04 eV (2.9%), where the percentages are of those energies' mean size.", "method": "Plane-wave PAW DFT. rev-vdW-DF2 made the structures and vibrations, from starts that learned potentials proposed, and r²SCAN+rVV10, optB88-vdW and RPBE are single points on those structures. optB88-vdW is close kin to rev-vdW-DF2, so their agreement shows little, and RPBE has no dispersion, so it binds large fragments too weakly. A star marks what is adsorbed. Each fragment is alone in its cell on a clean face, where a film that grows is crowded and rough. Energies are electronic, with no zero-point energy unless they say so. The slab is Al60Ni30, with its lowest 50 atoms held, in a cell of 1.21 nm² by 25 Å, with a dipole correction. Its k-mesh is 2×2 shifted for structures and 3×3 for energies, which are extrapolated from a Gaussian smearing of 0.2 eV. Each energy had a search for lower electronic states. rev-vdW-DF2's also tested for a magnet, and the other methods have spin only where it found one. Free molecules and solids were relaxed in rev-vdW-DF2 too, in cells and meshes of their own, and each method has one cutoff for them and the slab. Atoms count as bonded within 1.22 times the sum of their covalent radii plus 0.1 Å, and hollows of different stacking aren't told apart. Wavenumbers are with the slab held still, so by the reduced mass the stretch of a bond to one of its atoms is too low, by up to about half where that atom is much the lighter.", "search": "The learned potential PET-MAD relaxed 112 starts, which were made by docking it at random sites. It then tried 96 changes to the lowest. Another learned potential relaxed 144 more starts. DFT relaxed 5 of the proposed structures.", "known_errors": ["Against 9 binding energies of H, O and small molecules on Ru, Rh and Ir, derived from measurements, the mean absolute error was 0.33 eV (29% of the mean size) in rev-vdW-DF2, 0.49 (43%) in r²SCAN+rVV10, 0.33 (29%) in optB88-vdW and 0.29 (25%) in RPBE. In rev-vdW-DF2, all of them were too strong. RPBE's error is mostly that of NH₃ and two alkanes, which it binds too weakly or not at all. In rev-vdW-DF2, 7 differences between them of over 0.2 eV (0.61 on average) were 25% off, and 100% had the right sign. So rev-vdW-DF2 missed our pass mark (0.2 eV and 25%, with differences under 50% off and 85% right in sign). Trends between faces are barely tested. No measured case had a halogen, a precursor or a large ligand, or was on Mo or a compound.", "A random 75 early fragments were searched again, about three times as hard and from another seed. In rev-vdW-DF2 that found a state over 0.1 eV lower (3% of a mean formation energy) in 6 of them, by at most 0.8 eV. The larger ones among them had had about 50 to 65 starts on PET-MAD, where later ones have 112."], "first_starts_that_became_something_else_on_PET-MAD": {"cyclo[C(CHCH)CCHCHCH]* + H*": 3, "cyclo[C(CHCH)CHCCHCH]* + H*": 2, "[CH]1[CH][C]2[CH][CH][CH]2[CH]1*": 1, "[CH]1[CH][CH]2[CH][CH][C]1[CH]2*": 1}, "formation_energy_eV": {"reaction": "7 CH4(g) → cyclo[C(CHCH)CHCHCHCH]* + 11 H2(g)", "rev-vdW-DF2": 6.48, "r²SCAN+rVV10": 7.41, "optB88-vdW": 6.38, "RPBE": 8.55, "range": "2.17 eV, 30% of their mean size (1.03 eV without RPBE)", "signs": "agree"}, "in_rev-vdW-DF2": {"bonded": "C to 2 Al; C to 1 Al (×3)", "bonds_to_the_slab_Å": {"C1–Al(s)": [1.99, 2.1], "C3–Al(s)": [2.15], "C10–Al(s)": [2.21], "C12–Al(s)": [2.08]}, "own_bonds_Å": {"C1–C3": 1.52, "C3–C5": 1.43, "C5–C6": 1.44, "C6–C8": 1.39, "C8–C10": 1.43, "C5–C12": 1.46, "C10–C12": 1.5}, "bader_charge_e": -2.81, "bader_charges_e": {"C1": -1.33, "C3": -0.44, "C5": -0.04, "C6": -0.13, "C8": -0.07, "C10": -0.43, "C12": -0.52}, "work_function_eV": {"clean": 3.87, "with_it": 3.72}, "largest_move_of_a_slab_atom_Å": 0.38, "poses_and_their_eV_above_it_on_the_structures_mesh": [["C to 2 Al; C to 1 Al (×3)", 0.0], ["C to 2 Al; C to 1 Al (×3)", 0.05], ["C to 2 Al (×2); C to 1 Al (×2)", 0.14], ["C to 2 Al; C to 1 Al (×3)", 0.17]], "structure_Å": "C1 0.00 0.00 1.45; H2 0.44 -0.57 2.30; C3 -0.93 1.12 1.89; H4 -1.85 0.78 2.39; C5 -0.52 2.43 2.32; C6 -1.44 3.49 2.66; H7 -2.50 3.34 2.91; C8 -0.76 4.70 2.67; H9 -1.21 5.67 2.92; C10 0.59 4.52 2.24; H11 1.39 5.15 2.65; C12 0.78 3.04 2.09; H13 1.66 2.56 2.55; Al(s) 1.56 -0.21 0.07; Al(s) -0.98 -1.08 0.10; Al(s) -1.71 1.72 -0.01; Al(s) 0.45 5.26 0.16; Al(s) 1.11 2.50 0.10"}, "run_times": ["a search for a fragment's poses with the learned potential PET-MAD (103 atoms): 651 s on 16 vCPUs (Intel Xeon).", "relaxations with a learned potential, and not DFT (103 atoms): 19 s on one shared H100.", "rev-vdW-DF2 relaxation of a slab, 6 runs (90 to 103 atoms): 31 to 202 s each on 16 vCPUs (AMD EPYC, Intel Xeon).", "rev-vdW-DF2 single point on a slab, with a search for lower electronic states, 3 runs (90 to 103 atoms): 43 to 650 s each on 16 vCPUs (AMD EPYC, Intel Xeon).", "r²SCAN+rVV10 single point on a slab, with a search for lower electronic states, 2 runs (90 to 103 atoms): 135 to 324 s each on 16 vCPUs (AMD EPYC, Intel Xeon).", "optB88-vdW single point on a slab, with a search for lower electronic states, 2 runs (90 to 103 atoms): 32 to 190 s each on 16 vCPUs (AMD EPYC, Intel Xeon).", "RPBE single point on a slab, with a search for lower electronic states, 2 runs (90 to 103 atoms): 42 to 76 s each on 16 vCPUs (AMD EPYC, Intel Xeon).", "rev-vdW-DF2 force constants of an adsorbate by finite differences in the DFT code, 3 runs (103 atoms): 366 to 559 s each on 16 vCPUs (AMD EPYC)."]}